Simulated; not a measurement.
{"formula": "KFe2Br8", "space_group": "C2/m", "property": "band gap", "method": {"name": "HSE06, without phonons or spin–orbit coupling", "program": "dft", "known_error": "In our tests on 44 magnetic insulators of 3d metals, HSE06 missed the measured gap, mostly an edge of absorption, by 0.7 eV on average, and was usually too wide."}, "notes": ["Whether the gap is direct is judged in the zone of the magnetic cell, which is twice as large as the crystal's primitive cell and folds its bands.", "The remaining notes are on the crystal's structure and ground state.", "r²SCAN+U+rVV10 can choose the wrong magnetic order, or give one to a crystal that really has none."], "caution": "The crystal's structure or ground state is in some doubt; see the notes after the results.", "structure": {"cell": {"a": 11.984, "b": 10.925, "c": 6.243, "beta": 100.68}, "sites": [["K", "2a", 0, 0, 0], ["Fe", "4i", 0.2403, 0, 0.6358], ["Br", "4i", 0.2581, 0, 0.2707], ["Br", "4i", 0.4394, 0, 0.782], ["Br", "8j", 0.1467, 0.1751, 0.7223]], "relaxed_in": "r²SCAN+U+rVV10 (U = 2.5 eV on Fe)", "starting_structure": "a calculated one from the Alexandria database"}, "values": {"band_gap_eV": 1.42, "gap_type": "direct", "least_direct_gap_eV": 1.42, "sizes_of_the_largest_moments_within_atomic_spheres_μB": {"Fe": 3.87, "Br": 0.16}}, "ground_state": {"method": "r²SCAN+U+rVV10", "program": "dft", "energy_above_hull_meV_per_atom": 115, "band_gap_eV": 0.74, "magnetic_order": "antiferromagnetic"}, "notes_on_the_results": {"notes": ["The remaining notes are on the crystal's structure and ground state.", "The crystal's relaxation moved far from the starting structure."]}, "run_times": {"this_property": ["HSE06 single point with band energies (22 atoms, 12 k-points, bands at 4 k-points, spin-polarised): 44 s on 32 vCPUs (AMD EPYC)."]}}